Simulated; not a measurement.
{"formula": "MnNiRhPt", "space_group": "Pmmm", "property": "electric field gradients and quadrupole couplings", "method": {"name": "r²SCAN", "program": "our DFT code", "known_error": "These runs use our DFT code's usual PAW data, as the ground state did."}, "notes": ["The gradients are for atoms at rest. Vzz is the tensor's principal value of largest size. A coupling is the size of eQVzz/h, for the isotope's tabulated quadrupole moment Q (Stone, IAEA, INDC(NDS)-0833, 2021).", "Spin–orbit coupling is left out, which can move the gradients at and beside Pt. In our tests it moved some heavy elements' by next to nothing, and Bi's in Bi₂Se₃ by over half.", "We haven't compared a gradient at Pt with measurement, so the known error doesn't cover it.", "The remaining notes are on the crystal's structure and ground state.", "r²SCAN can give a metal moments that are too large, or that the real one lacks, and can choose the wrong order."], "caution": "Some of these results are doubtful; see the notes after them.", "structure": {"cell": {"a": 3.602, "b": 3.825, "c": 3.895}, "sites": [["Mn", "1a", 0, 0, 0], ["Ni", "1g", 0, 0.5, 0.5], ["Rh", "1f", 0.5, 0.5, 0], ["Pt", "1d", 0.5, 0, 0.5]], "relaxed_in": "r²SCAN", "starting_structure": "a calculated one from the Open Quantum Materials Database"}, "values": {"sites": {"Mn": {"Vzz_1e21_V_per_m2": 1.46, "asymmetry": 0.13, "isotope": "55Mn", "quadrupole_coupling_size_MHz": 11.6, "highest_NQR_line_MHz": 3.48}, "Ni": {"Vzz_1e21_V_per_m2": -1.38, "asymmetry": 0.64, "isotope": "61Ni", "quadrupole_coupling_size_MHz": 5.39, "highest_NQR_line_MHz": 2.87}, "Rh": {"Vzz_1e21_V_per_m2": -2.99, "asymmetry": 0.35}, "Pt": {"Vzz_1e21_V_per_m2": 5.9, "asymmetry": 0.35, "Vzz_axis": "along a"}}}, "ground_state": {"method": "r²SCAN", "program": "our DFT code", "energy_above_hull_meV_per_atom": 50, "magnetic_order": "ferrimagnetic"}, "notes_on_the_results": {"notes": ["By Löwdin's projections in our DFT code, Pt's d orbitals hold 9.03 electrons, and dxy + dx²−y² − (dxz + dyz)/2 − dz² is −0.09, with z along the axis of Vzz. These counts move charge from anions to cations, so they compare only between sites with like neighbours, and to about 0.03 electron. A positive imbalance makes Vzz more positive, but uneven p orbitals, which aren't counted, often outweigh it.", "The gradient at Pt is what is left of large parts that cancel.", "The gradient at Ni is less sure than the known error says. In our repeats of gradients over 0.3 × 10²¹ V/m² that passed our other checks, our DFT code's and VASP's sizes differed by over a quarter at 17 of 48 sites of Ni, against 4% of the sites of most other elements.", "At Mn, Ni and Rh, a coarser mesh of k-points may change the gradient by up to a quarter, or by 0.04 × 10²¹ V/m² where it is small.", "The gradients are those of the magnetic state, whose order, uneven filling of the orbitals or slight distortion can give a site a gradient or an asymmetry that the structure's symmetry forbids. Where it makes a site's atoms differ, the largest is given. Vzz runs from +0.99 to +1.46 at Mn and from −2.99 to −2.56 at Rh. An NQR line leaves out the hyperfine field of that order, which would split it.", "The remaining notes are on the crystal's structure and ground state.", "In its magnetic order, a distortion shifts atoms by up to 0.01 Å, which is averaged out in the structure that is given."]}, "run_times": {"this_property": ["Our DFT code, r²SCAN single point with electric field gradients (8 atoms, 3,762 k-points, spin-polarised): 3.0 min on 16 vCPUs (Intel Xeon).", "Our DFT code, r²SCAN single point with electric field gradients on a coarser k-mesh as a check (8 atoms, 1,716 k-points, spin-polarised): 38 s on 16 vCPUs (Intel Xeon).", "Our DFT code, r²SCAN single point (8 atoms, 784 k-points, spin-polarised): 51 s on 16 vCPUs (AMD EPYC).", "Together these used 72 vCPU-minutes."]}}